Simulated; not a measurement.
{"material": "amorphous SiO₂/largely crystalline HfO₂ with an oxide layer of 75% Dy and 25% Na", "family": "dipole layers between amorphous silica and largely crystalline hafnia", "design": {"dopant": "Na", "codopant": "Dy", "share": 75}, "added_cations_1e14_per_cm2": {"Dy": 5.44, "Na": 1.81}, "method": "Learned potentials made this structure. NEP89 quenched the two films, and PET-MAD relaxed them, and then, with every mass set to 25 u, melted the middle of the stack at 5000 K, held it at 3200 K for 4.5 ps, cooled it to 1400 K in 9 ps and then to 100 K, and relaxed it. r²SCAN in our DFT code at 500 eV (PAW, Γ point, dipole correction) then relaxed it for up to 12 steps, towards 0.12 eV/Å. Atoms tagged 0 stayed where the potentials put them, and those tagged 2 moved as one body. The undoped stacks' and crystalline oxides' values were calculated beforehand in our DFT code, with the same PAW files. A threshold shift is the vacuum step of a blank, which is the same stack with a layer of HfO₂, less this stack's. The learned potential is poor for open 4f shells, so it melted Y in place of Dy, and only the DFT relaxation tells the two apart. There Dy is trivalent, with its 4f electrons held in the core, so their levels are left out of the gap.", "check_against_measurements": "This method missed its check: for six elements, differences between mean shifts were 0.32 V off, where 0.25 was allowed and predicting no change gives 0.44. That supports a large change's direction, and not its size. The other quantities are unchecked. Measured with Dy alone, in other stacks: about −0.25 V from a 1 nm cap, of which an unknown share reached the interface (Van Elshocht et al., Journal of Vacuum Science and Technology B 27, 209, 2009). No measured shift was compared for Na.", "limits": "There is no silicon channel, gate metal or fixed charge, and the layer was put at the interface by hand. The potentials have no explicit long-range electrostatics. PET-MAD's energies favour large dipoles more than r²SCAN's do, so it probably exaggerates differences between layers. The slab's free faces can set its gap. The melt's height is fixed by an assumed volume for each oxide, which the added thickness mostly repeats.", "note": "This is one small glass. Its step scatters from glass to glass by 0.6 to 1.2 V, depending on the layer, so only the mean of many is a prediction. A state's shares are as our DFT code divides it among the atoms, and another division would give other shares.", "caution": "Some of these results are doubtful; see the notes after them.", "zero_of_the_shifts": "The blank only adds HfO₂ to HfO₂, which should shift nothing, yet its vacuum step lies 0.26 ± 0.05 V from that of the stack with no layer, for an unknown cause. So the zero of these shifts is unsure by about that much, and those from the blank were mostly more negative than the measured ones.", "threshold_shift_of_all_cells_V": {"mean": -0.84, "standard_error": 0.089, "cells": 127, "mean_from_the_stack_with_no_layer": -0.579}, "r2SCAN": {"vacuum_step_hafnia_less_silica_eV": -0.127, "slab_gap_eV": 4.253, "highest_filled_state_shares": {"O": 0.96, "Si": 0.0, "Hf": 0.04, "Dy": 0.0, "Na": 0.0}, "lowest_empty_state_shares": {"O": 0.61, "Si": 0.11, "Hf": 0.16, "Dy": 0.08, "Na": 0.04}, "threshold_shift_V": -1.513, "largest_force_left_eV_per_angstrom": 0.112, "dopants": {"Dy": {"effective_coordination_number": 5.07, "oxygen_bond_angstrom": 2.246, "share_of_its_oxygens_on_Si": 0.29, "share_of_its_oxygens_on_Hf": 0.62}, "Na": {"effective_coordination_number": 4.62, "oxygen_bond_angstrom": 2.53, "share_of_its_oxygens_on_Si": 0.9, "share_of_its_oxygens_on_Hf": 0.2}}, "Si_O_Si_bridges": 43, "oxygens_on_one_Si": 10, "O_O_bonds": 0}, "HSE06_on_that_structure": {"vacuum_step_hafnia_less_silica_eV": -0.222, "slab_gap_eV": 5.288}, "structure_from_the_learned_potentials": {"cell_angstrom": [10.5, 10.5, 29.0], "elements": "O O Si O Si O Si O O O O Si O Si O O Si O O O O O O Si O O O O Si O O O Si Si Si O O Si O O Si O Si O O Si Si O O Si O Si Si O Si Si O O O O O O O O O O O Si O O Si Si O O Hf Hf O O O Hf Hf O O O O Hf Hf O Hf O Hf Hf O O O O O O O Hf Hf O O O O O O O O O Hf Hf O O O Hf Hf O O Hf O Hf O O O O Hf O Hf Hf O Hf Hf O O O O O Hf O Hf O O O Dy O O O Na O Dy Dy O Dy O Na O O O Dy Dy O", "tags": "000011001110110101010000001100001000010110110011101011110100011001001010111221221112122122212111212211112111122112121222212221112221122212121221111111111111111111", "positions_angstrom": [[2.664, 7.051, 7.566], [5.564, 3.476, 8.037], [6.219, 0.589, 7.067], [2.446, 10.055, 8.977], [5.355, 2.395, 11.451], [6.686, 2.43, 10.508], [6.163, 3.412, 6.537], [1.375, 8.033, 5.533], [7.153, 10.334, 10.431], [6.732, 6.733, 10.128], [6.2, 7.804, 15.034], [8.824, 4.387, 7.355], [2.039, 1.726, 15.189], [1.142, 5.795, 13.437], [7.292, 1.156, 8.179], [0.808, 4.274, 13.767], [5.41, 6.345, 6.043], [4.081, 7.004, 9.955], [6.736, 7.254, 5.734], [0.335, 10.413, 10.201], [0.376, 8.959, 7.784], [8.032, 5.595, 8.035], [9.531, 3.603, 8.595], [0.558, 3.048, 8.617], [3.46, 4.846, 8.616], [6.916, 9.828, 6.333], [4.327, 6.305, 15.842], [9.046, 1.648, 10.184], [0.179, 8.973, 6.186], [4.008, 6.889, 5.349], [3.392, 2.081, 8.637], [5.607, 4.732, 5.719], [10.499, 1.39, 10.787], [7.649, 8.38, 6.525], [3.836, 6.4, 8.493], [9.908, 4.815, 6.214], [5.872, 1.86, 6.07], [10.311, 8.443, 13.913], [5.21, 6.528, 7.642], [1.18, 8.016, 10.115], [7.586, 8.648, 15.427], [7.77, 8.082, 8.135], [5.403, 7.192, 10.921], [9.319, 6.917, 10.071], [9.162, 8.438, 5.887], [3.307, 0.58, 8.015], [7.988, 6.821, 9.122], [0.386, 6.928, 14.362], [0.216, 1.465, 12.335], [0.934, 4.253, 6.109], [0.728, 6.018, 11.817], [4.21, 3.451, 8.901], [7.551, 1.266, 9.784], [5.297, 8.772, 11.289], [1.015, 9.355, 9.207], [6.039, 10.181, 11.611], [0.987, 2.714, 5.487], [4.358, 3.396, 10.561], [1.383, 4.032, 7.638], [1.86, 5.415, 5.475], [4.829, 0.07, 7.763], [0.948, 2.665, 10.144], [10.213, 8.35, 12.262], [2.594, 0.757, 6.56], [7.766, 3.491, 6.555], [6.621, 10.371, 13.061], [0.278, 0.039, 5.68], [2.464, 6.873, 5.946], [5.257, 6.416, 12.301], [0.528, 1.597, 7.869], [0.052, 7.308, 11.075], [1.073, 1.298, 6.339], [2.486, 6.898, 19.069], [7.985, 7.579, 16.629], [3.449, 5.059, 19.494], [2.283, 8.636, 23.23], [0.813, 8.639, 21.837], [9.626, 2.117, 17.709], [8.783, 8.647, 21.629], [2.285, 1.634, 23.23], [3.83, 8.518, 19.237], [4.676, 10.285, 19.95], [1.822, 1.774, 17.902], [1.137, 10.387, 23.651], [7.606, 3.2, 19.058], [2.284, 5.132, 23.228], [10.201, 3.385, 22.114], [0.376, 7.732, 17.487], [7.538, 5.138, 23.214], [3.582, 6.885, 23.6], [4.947, 6.886, 22.124], [8.859, 1.576, 19.532], [3.581, 10.385, 23.605], [4.985, 3.737, 20.089], [10.15, 3.15, 20.039], [10.159, 0.011, 20.023], [8.784, 1.636, 21.632], [4.598, 0.844, 15.704], [0.816, 5.135, 21.831], [4.945, 10.386, 22.127], [7.335, 8.706, 19.762], [3.555, 8.836, 13.837], [2.188, 9.832, 19.409], [7.562, 6.646, 19.466], [3.53, 8.64, 21.644], [7.411, 5.259, 17.324], [3.327, 8.67, 17.192], [10.02, 4.826, 17.517], [2.319, 3.365, 19.852], [6.059, 8.638, 21.831], [4.948, 3.385, 22.124], [8.234, 3.368, 16.878], [4.339, 1.797, 18.281], [6.061, 1.634, 21.838], [5.061, 5.327, 18.15], [10.202, 6.887, 22.113], [0.446, 8.708, 19.305], [8.834, 6.89, 23.582], [6.391, 10.384, 23.649], [7.536, 8.638, 23.216], [8.787, 5.138, 21.629], [4.419, 7.133, 13.977], [1.137, 3.386, 23.651], [8.832, 10.389, 23.592], [3.533, 1.633, 21.644], [5.851, 8.464, 18.226], [6.57, 4.82, 19.464], [7.351, 0.202, 19.333], [7.539, 1.635, 23.22], [10.199, 10.389, 22.117], [3.581, 3.382, 23.6], [0.78, 3.408, 18.42], [2.984, 1.31, 19.563], [6.061, 5.138, 21.83], [6.392, 3.39, 23.645], [1.14, 6.884, 23.645], [2.404, 4.58, 17.584], [8.832, 3.388, 23.585], [5.989, 6.764, 16.947], [3.533, 5.132, 21.644], [9.178, 6.618, 18.076], [0.815, 1.638, 21.835], [6.393, 6.888, 23.644], [4.828, 6.862, 20.111], [3.473, 2.656, 16.488], [8.64, 2.709, 15.026], [0.744, 9.586, 14.506], [4.828, 0.809, 11.314], [2.346, 4.016, 11.633], [8.764, 8.585, 14.346], [6.571, 1.458, 14.55], [2.212, 6.713, 16.859], [8.945, 8.7, 18.726], [2.754, 10.091, 15.41], [10.29, 6.924, 19.962], [3.022, 9.621, 11.667], [5.54, 2.743, 12.985], [2.728, 6.039, 13.603], [7.241, 10.137, 15.921], [0.184, 2.275, 14.281], [5.867, 0.418, 17.608], [6.557, 2.369, 16.647]]}, "structure_after_r2SCAN": {"cell_angstrom": [10.5, 10.5, 29.0], "elements": "O O Si O Si O Si O O O O Si O Si O O Si O O O O O O Si O O O O Si O O O Si Si Si O O Si O O Si O Si O O Si Si O O Si O Si Si O Si Si O O O O O O O O O O O Si O O Si Si O O Hf Hf O O O Hf Hf O O O O Hf Hf O Hf O Hf Hf O O O O O O O Hf Hf O O O O O O O O O Hf Hf O O O Hf Hf O O Hf O Hf O O O O Hf O Hf Hf O Hf Hf O O O O O Hf O Hf O O O Dy O O O Na O Dy Dy O Dy O Na O O O Dy Dy O", "tags": "000011001110110101010000001100001000010110110011101011110100011001001010111221221112122122212111212211112111122112121222212221112221122212121221111111111111111111", "positions_angstrom": [[2.664, 7.051, 7.566], [5.564, 3.476, 8.037], [6.219, 0.589, 7.067], [2.446, 10.055, 8.977], [5.272, 2.328, 11.42], [6.647, 2.373, 10.543], [6.163, 3.412, 6.537], [1.375, 8.033, 5.533], [7.124, 10.283, 10.357], [6.674, 6.682, 10.117], [5.824, 7.683, 14.874], [8.824, 4.387, 7.355], [1.726, 1.66, 15.016], [0.883, 5.684, 13.346], [7.292, 1.156, 8.179], [0.426, 4.21, 13.737], [5.41, 6.345, 6.043], [4.036, 7.042, 9.932], [6.736, 7.254, 5.734], [0.292, 10.422, 10.154], [0.376, 8.959, 7.784], [8.032, 5.595, 8.035], [9.531, 3.603, 8.595], [0.558, 3.048, 8.617], [3.46, 4.846, 8.616], [6.916, 9.828, 6.333], [3.9, 6.232, 15.717], [9.011, 1.655, 10.197], [0.179, 8.973, 6.186], [4.008, 6.889, 5.349], [3.392, 2.081, 8.637], [5.607, 4.732, 5.719], [10.478, 1.388, 10.767], [7.649, 8.38, 6.525], [3.836, 6.4, 8.493], [9.908, 4.815, 6.214], [5.872, 1.86, 6.07], [10.022, 8.354, 13.886], [5.21, 6.528, 7.642], [1.128, 8.03, 10.149], [7.225, 8.474, 15.3], [7.77, 8.082, 8.135], [5.347, 7.137, 10.922], [9.261, 6.951, 10.012], [9.162, 8.438, 5.887], [3.307, 0.58, 8.015], [7.929, 6.813, 9.112], [0.254, 6.882, 14.312], [0.215, 1.44, 12.31], [0.934, 4.253, 6.109], [0.494, 5.971, 11.757], [4.21, 3.451, 8.901], [7.529, 1.243, 9.787], [5.281, 8.713, 11.296], [1.006, 9.353, 9.209], [6.015, 10.13, 11.541], [0.987, 2.714, 5.487], [4.332, 3.373, 10.544], [1.383, 4.032, 7.638], [1.86, 5.415, 5.475], [4.829, 0.07, 7.763], [0.936, 2.65, 10.139], [10.032, 8.33, 12.234], [2.594, 0.757, 6.56], [7.766, 3.491, 6.555], [6.625, 10.35, 12.968], [0.278, 0.039, 5.68], [2.464, 6.873, 5.946], [5.103, 6.323, 12.258], [0.528, 1.597, 7.869], [-0.057, 7.32, 11.052], [1.073, 1.298, 6.339], [1.998, 6.747, 18.855], [7.544, 7.385, 16.5], [2.976, 4.905, 19.298], [1.767, 8.45, 23.039], [0.297, 8.454, 21.645], [9.199, 1.931, 17.531], [8.268, 8.462, 21.438], [1.769, 1.449, 23.038], [3.342, 8.352, 19.055], [4.177, 10.118, 19.764], [1.39, 1.599, 17.696], [0.621, 10.202, 23.459], [7.18, 3.046, 18.936], [1.768, 4.947, 23.036], [9.685, 3.2, 21.923], [-0.117, 7.54, 17.309], [7.022, 4.952, 23.023], [3.066, 6.699, 23.409], [4.431, 6.701, 21.933], [8.404, 1.392, 19.346], [3.065, 10.2, 23.414], [4.498, 3.569, 19.893], [9.701, 2.952, 19.85], [9.677, -0.172, 19.837], [8.268, 1.451, 21.441], [4.232, 0.716, 15.542], [0.3, 4.949, 21.64], [4.429, 10.201, 21.936], [6.888, 8.536, 19.616], [3.158, 8.681, 13.69], [1.699, 9.658, 19.225], [7.03, 6.488, 19.256], [3.014, 8.455, 21.453], [6.959, 5.067, 17.16], [2.842, 8.552, 17.009], [9.569, 4.632, 17.344], [1.855, 3.195, 19.658], [5.543, 8.452, 21.64], [4.432, 3.2, 21.932], [7.819, 3.221, 16.756], [3.892, 1.612, 18.126], [5.546, 1.449, 21.646], [4.608, 5.152, 17.968], [9.687, 6.701, 21.922], [-0.03, 8.523, 19.128], [8.318, 6.704, 23.391], [5.875, 10.199, 23.458], [7.02, 8.452, 23.024], [8.271, 4.953, 21.438], [4.086, 7.011, 13.863], [0.621, 3.201, 23.46], [8.317, 10.204, 23.401], [3.017, 1.448, 21.452], [5.367, 8.314, 18.076], [6.103, 4.633, 19.313], [6.883, 0.023, 19.176], [7.023, 1.45, 23.029], [9.683, 10.204, 21.926], [3.066, 3.196, 23.408], [0.336, 3.222, 18.238], [2.509, 1.127, 19.378], [5.546, 4.952, 21.638], [5.876, 3.204, 23.454], [0.624, 6.698, 23.454], [1.957, 4.43, 17.39], [8.316, 3.202, 23.394], [5.564, 6.614, 16.839], [3.017, 4.947, 21.452], [8.727, 6.42, 17.929], [0.299, 1.452, 21.644], [5.877, 6.703, 23.452], [4.308, 6.671, 19.922], [3.104, 2.553, 16.375], [8.21, 2.565, 14.897], [0.312, 9.57, 14.53], [4.786, 0.734, 11.221], [2.366, 3.725, 11.95], [8.448, 8.317, 14.26], [6.237, 1.327, 14.517], [1.734, 6.58, 16.656], [8.478, 8.513, 18.567], [2.383, 9.992, 15.276], [9.794, 6.727, 19.779], [3.001, 9.539, 11.547], [5.291, 2.659, 12.96], [2.493, 5.778, 13.425], [6.879, 9.955, 15.807], [-0.178, 2.191, 14.238], [5.415, 0.217, 17.482], [6.173, 2.164, 16.6]]}, "notes_on_the_results": {"known_limit": "Where our DFT code holds a lanthanide's 4f shell in the core, it uses pslibrary's PAW files with an added f projector. That projector was set by agreement with VASP, so a repeat in VASP isn't wholly independent. "}, "run_times": ["melt and quench of 2 cells with the learned potential PET-MAD, 64 runs (162 atoms): 2,286 to 7,151 s each on 4 vCPUs (AMD EPYC, Intel Xeon).", "r²SCAN relaxation in our DFT code, 127 runs (162 atoms): 120 to 1,140 s each on 16 vCPUs (AMD EPYC, Intel Xeon).", "HSE06 single point in our DFT code, 4 runs (162 atoms): 818 to 1,476 s each on 16 vCPUs (Intel Xeon)."]}